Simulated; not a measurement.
{"formula": "Zr2RhGa2", "space_group": "C2/m", "property": "electric field gradients and quadrupole couplings", "method": {"name": "r²SCAN", "program": "dft", "known_error": "In our tests on 74 crystals, 83 quadrupole couplings of various elements lay typically 10% from the measured ones, and within 25% four times in five, though small ones can be far off."}, "notes": ["The gradients are for atoms at rest. Vzz is the tensor's principal value of largest size. A coupling is the size of eQVzz/h, for the isotope's tabulated quadrupole moment Q (Stone, IAEA, INDC(NDS)-0833, 2021). A site's number counts its element's sites in the structure's order."], "caution": "Some of these results are doubtful; see the notes after them.", "structure": {"cell": {"a": 10.397, "b": 3.961, "c": 9.812, "beta": 116.79}, "sites": [["Zr", "4i", -0.0062, 0, 0.1709], ["Zr", "4i", 0.1844, 0, 0.6136], ["Rh", "4i", 0.2893, 0, 0.1458], ["Ga", "4i", 0.365, 0, 0.9316], ["Ga", "4i", 0.4677, 0, 0.6118]], "relaxed_in": "r²SCAN", "starting_structure": "a calculated one from the Alexandria database"}, "values": {"sites": {"Zr1": {"Vzz_1e21_V_per_m2": -2.91, "asymmetry": 0.66, "isotope": "91Zr", "quadrupole_coupling_size_MHz": 12.4, "highest_NQR_line_MHz": 3.47}, "Zr2": {"Vzz_1e21_V_per_m2": -4.32, "asymmetry": 0.5, "isotope": "91Zr", "quadrupole_coupling_size_MHz": 18.4, "highest_NQR_line_MHz": 5.28}, "Rh": {"Vzz_1e21_V_per_m2": -6.21, "asymmetry": 0.14}, "Ga1": {"Vzz_1e21_V_per_m2": -3.67, "asymmetry": 0.36, "Vzz_axis": "along b", "isotope": "69Ga", "quadrupole_coupling_size_MHz": 15.2, "highest_NQR_line_MHz": 7.74}, "Ga2": {"Vzz_1e21_V_per_m2": 2.81, "asymmetry": 0.79, "Vzz_axis": "towards a neighbouring Ga", "isotope": "69Ga", "quadrupole_coupling_size_MHz": 11.6, "highest_NQR_line_MHz": 6.38}}}, "ground_state": {"method": "r²SCAN", "program": "dft", "energy_above_hull_meV_per_atom": 60, "magnetic_order": "none"}, "notes_on_the_results": {"notes": ["By Löwdin's projections, Ga1's p orbital along the axis of Vzz holds 0.88 electrons, and the two across it 0.82 each on average; Ga2's p orbital along the axis of Vzz holds 0.81 electrons, and the two across it 0.91 each on average. These counts move charge from anions to cations, so they compare only between sites with like neighbours, and to about 0.03 electron. In our tests an imbalance of under 0.2 electron followed the gradient poorly.", "At Zr1, Zr2 and Rh, a coarser mesh of k-points may change the gradient by up to a quarter, or by 0.04 × 10²¹ V/m² where it is small."]}, "run_times": {"this_property": ["r²SCAN single point with electric field gradients, 2 runs (10 atoms): 41 s (1,080 k-points) and 59 s (2,688 k-points) on 16 vCPUs (Intel Xeon).", "r²SCAN single point (10 atoms, 540 k-points): 22 s on 16 vCPUs (Intel Xeon).", "Together these used 33 vCPU-minutes."]}}